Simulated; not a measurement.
{"formula": "MgRh2Ga5", "space_group": "Immm", "property": "optical response and colour of a metal", "method": {"name": "r²SCAN", "program": "dft", "known_error": "In our tests on 21 metals, its reflectance near 633 nm missed the measured one by 4 percentage points in the median, but by 19 to 28 in copper, TiN and AuAl₂, and in an earlier test by 38 in VN."}, "notes": ["The spectrum is that of independent particles, without local fields or spin–orbit coupling. The free electrons' damping isn't calculated, but taken as 0.1 eV. The transitions between bands are smeared by 0.1 eV, and their lifetimes, which would smooth peaks and dips, are left out.", "A reflectance is a flat surface's at normal incidence, and the colour is that of its mirror reflection in daylight. They and ε are means over polarisations. The film is free-standing and has that mean ε, and the sunlight is AM1.5G. The sphere is far smaller than the wavelength, and a value for a range is a mean over photon energy.", "The lowest plasmon is taken as the first energy at which ε₁ rises through zero with an ε₂ under 2, or under 5 if that zero is sharp. The strongest peak of energy loss can lie far higher. Over 8 eV ε₁ often grazes zero, so the plasmon can be many eV wide, and another zero could have counted. Its energy hasn't been tested against measurement."], "values": {"unscreened_plasma_energy_of_free_electrons_eV": 4.44, "least_unscreened_plasma_energy_over_polarisations_eV": 4.05, "polarisation_of_plasmon_and_onset": "along c", "lowest_plasmon_eV": 15.13, "interband_onset_eV": null, "reflectance_percent": {"450 nm": 51, "550 nm": 55, "633 nm": 58, "650 nm": 58}, "permittivity_at_633_nm": {"ε1": -3.6, "ε2": 21}, "interband_ε2": {"0.5 eV": 49, "0.75 eV": 36, "1 eV": 34, "1.25 eV": 42, "1.5 eV": 33, "2 eV": 21, "3 eV": 13, "5 eV": 12}, "plasmonic_quality_−ε1/ε2_at_633_nm": 0.17, "colour_CIELAB": {"L*": 79, "a*": 1, "b*": 4, "C*": 4}, "sunlight_absorbed_by_an_opaque_piece_percent": 40, "daylight_through_a_10_nm_film_percent": 24, "width_of_hyperbolic_range_eV": 0.0, "absorption_of_a_small_sphere_in_water_um2_per_um3": {"400 to 700 nm": 15, "700 to 1350 nm": 4.6}, "mean_interband_ε2_from_800_to_2500_nm": 38}, "structure": {"cell": {"a": 3.192, "b": 8.192, "c": 9.71}, "sites": [["Mg", "2a", 0, 0, 0], ["Rh", "4j", 0.5, 0, 0.2447], ["Ga", "2d", 0.5, 0, 0.5], ["Ga", "8l", 0, 0.2136, 0.3583]], "relaxed_in": "r²SCAN", "starting_structure": "a calculated one from the Alexandria database"}, "ground_state": {"method": "r²SCAN", "program": "dft", "energy_above_hull_meV_per_atom": 97, "magnetic_order": "none"}, "notes_on_the_results": {"notes": ["The free electrons' plasma energy is 4.44 eV (4.2 along a, 4.1 along b and 5.0 along c). The plasmon is given for light polarised along c, where the crystal conducts best. That polarisation's ε₁ first rises through zero at 0.95 eV, but with an ε₂ of 37 that is too damped to count as a plasmon. The lowest zero that is sharp, or has little loss, is the plasmon at 15.13 eV.", "Up to 8 eV, the mean ε₂ of the transitions between bands has a local peak of 42 at 1.3 eV. For light polarised along c, the ε₂ of the transitions between bands is already over 1 at 0.3 eV, the lowest energy that is looked at, so no onset is given. A clear window, in which it stays under 1 just above the plasmon, is looked for only where the plasmon lies under 5 eV.", "At 633 nm, by axis, ε is 4.2 + 17i along a, −8.6 + 25i along b and −6.4 + 23i along c. Depending on the polarisation, it reflects 47% along a, 64% along b and 61% along c, a contrast of 17 points.", "The absorption of a small sphere of it in water has no strong, clear peak between 0.5 and 5 eV, but rises to 44 μm² per μm³ by 5 eV. The sphere's plasmon needs ε₁ near −3.5 and a small ε₂.", "From 1.71 eV to 4.30 eV, ε₁ is negative for one polarisation and positive for another, and that is the widest of several such stretches. But to count as hyperbolic it has to be larger in size than ε₂ in both, and no such range is 0.05 eV wide. Within that stretch it comes nearest at 1.92 eV, where ε is 4.2 + 16i along a, −8.8 + 26i along b and −6.6 + 24i along c."]}, "run_times": {"this_property": ["r²SCAN single point with independent-particle optics (8 atoms, 576 k-points, 288-point k-mesh for the optics, 105 bands, k·p interpolation between the k-points): 93 s on 4 vCPUs (Intel Xeon)."]}}